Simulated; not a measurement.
{"material": "amorphous Si₀.₉Hf₀.₁O₂ on monolayer MoTe₂", "family": "amorphous insulators on monolayer channels", "design": {"channel": "MoTe2", "host": "Si", "guest": "Hf", "share": 0.1, "nitrogen": 0}, "what": "one periodic stack of amorphous Si₀.₉Hf₀.₁O₂ and monolayer MoTe₂, with two interfaces", "formula": "Hf5Mo12H8O108Si47Te24", "method": "A stack is periodic, with one perfect trigonal prismatic sheet of 12 formula units between the two faces of a film of the insulator. The film was melted and quenched alone by the learned potential PET-MAD, with every mass set to 25 u, and four hydrogens on each face, which extra anions balance (two H₂O in an oxide). Restraints kept it within 21 Å, the anions apart, and each hydrogen on an anion near its face. That potential, with D3's dispersion, laid the sheet on the film and set the stack's height. Then r²SCAN+rVV10 relaxed its atoms for up to about eight steps at Γ, and r²SCAN at one other k-point lined up the sheet and the film's middle by the potentials at their atoms. The insulator's edges are medians over 6 cells of the glass alone, which PET-MAD quenched and r²SCAN relaxed. They are from PBE0 with 1/ε∞ of exact exchange, in one snapshot of PET-MAD's zero-point and 300 K vibrations. The sheet is cut from the 2H crystal, as r²SCAN+rVV10 relaxes that. Its edges are the free sheet's in HSE06, each moved as spin–orbit coupling moves r²SCAN's. The code is our DFT code, but for the crystal, the spin–orbit shifts and the glass's ε∞, which are VASP's.", "check_against_measurements": {"summary": "This method failed its check, against 20 barriers for holes by photoemission on MoS₂ and WS₂ of one or more layers. A change of insulator was 1.31 eV off (root mean square), where 0.5 was allowed and predicting no change gives 1.28. The values were 1.0 eV off, and the worst, one each of TiO₂ and ZnO, 2.5 eV. Three changes of channel on silica were 0.95 eV off, against 0.57. Six conduction edges by internal photoemission were from 0.4 eV too low to 1.4 eV too high. These figures are from before hydrogen was tethered to the anions in the melt. The channel's gap, which the barrier for electrons subtracts, is unchecked, as are the density, the permittivity and the bonds.", "properties": {}}, "caveats": ["The barriers rest on the dipoles of the film's faces, which the potential and the assumed amount of hydrogen set, and the standard errors leave that out. The potential feels no long-range field, and nothing keeps a film unpolarised. So a stack's barriers are for the film's middle, between faces whose own can differ by 2 eV. An insulator that is grown on a sheet may meet it quite differently, and its screening of the sheet's gap isn't included.", "A stack has a gap if r²SCAN gives it over 0.3 eV at its one k-point. The others are averaged in, and the mean is unsound if they are the majority.", "By our own rule, a cell is partly crystallised if its cations' strongest Bragg peak is over half a perfect crystal's. Glassy ones have 0.15 to 0.4 of it, and some lie between.", "The hybrid's gaps of these glasses can miss those of real films by about 2 eV either way. Silica's is 9.9 eV against a measured 8.9 (Afanas'ev and Stesmans, 2000).", "The quick quench leaves defects in some films, such as molecules of water, or silicon with under four anions."], "against_photoemission": "This very pair wasn't compared. In the check's SiO₂ on multilayer MoTe₂, the insulator's conduction edge over the channel's valence edge is 0.28 eV below one group's measured value. This design may miss by another amount.", "this_stack": {"electron_barrier_ev": 2.245, "hole_barrier_ev": 5.513, "r2scan_gap_at_one_k_point_ev": 1.501}, "mean_of_all_stacks": {"electron_barrier_ev": 2.294, "hole_barrier_ev": 5.465, "percent_with_a_gap": 100.0}, "partly_crystallised": false, "strongest_bragg_peak_of_the_cations": 0.194, "closest_pair_across_without_hydrogen": {"atoms": "Te–Si", "angstrom": 2.94}, "hydrogens_on_no_anion": 0, "quench_ps": 13.8, "structure_from_learned_potential": {"lattice_angstrom": [[12.271, 0.0, 0.0], [-6.135, 10.627, 0.0], [0.0, 0.0, 28.181]], "sites_fractional": [["Mo", 0.1703, 0.6772, 0.0638], ["Te", 0.8357, 0.3423, 0.0011], ["Te", 0.8363, 0.3411, 0.129], ["Mo", 0.3375, 0.0093, 0.0644], ["Te", 0.0021, 0.6754, 0.0007], ["Te", 0.0048, 0.6767, 0.1285], ["Mo", 0.1705, 0.1756, 0.0647], ["Te", 0.8359, 0.8403, 0.0011], ["Te", 0.8369, 0.8419, 0.1286], ["Mo", 0.3372, 0.5082, 0.0638], ["Te", 0.0035, 0.1767, 0.0017], ["Te", 0.0019, 0.1733, 0.1277], ["Mo", 0.5033, 0.8411, 0.0644], ["Te", 0.1693, 0.508, 0.0006], ["Te", 0.1708, 0.511, 0.1266], ["Mo", 0.5018, 0.3413, 0.0646], ["Te", 0.1712, 0.0094, 0.0009], ["Te", 0.1709, 0.0091, 0.1283], ["Mo", 0.6697, 0.6749, 0.0648], ["Te", 0.3371, 0.3412, 0.0], ["Te", 0.3357, 0.3425, 0.1285], ["Mo", 0.8359, 0.0075, 0.0646], ["Te", 0.5037, 0.6743, 0.0003], ["Te", 0.5028, 0.6745, 0.1282], ["Mo", 0.6693, 0.1754, 0.0647], ["Te", 0.3378, 0.8429, 0.0003], ["Te", 0.3367, 0.8417, 0.128], ["Mo", 0.8374, 0.509, 0.0654], ["Te", 0.5032, 0.1767, 0.0002], ["Te", 0.5026, 0.1751, 0.1285], ["Mo", 0.0041, 0.8427, 0.0648], ["Te", 0.6698, 0.5073, 0.0016], ["Te", 0.6692, 0.5083, 0.1284], ["Mo", 0.002, 0.3419, 0.0648], ["Te", 0.6697, 0.0085, 0.0008], ["Te", 0.6693, 0.0078, 0.1283], ["O", 0.0884, 0.8462, 0.5122], ["O", 0.6988, 0.5822, 0.6191], ["Si", 0.6746, 0.6012, 0.6738], ["Si", 0.1495, 0.4159, 0.4119], ["O", 0.2119, 0.1956, 0.6737], ["O", 0.8207, 0.9899, 0.5274], ["Si", 0.0243, 0.9023, 0.3703], ["O", 0.637, 0.7144, 0.6759], ["O", 0.6106, 0.5376, 0.8205], ["O", 0.305, 0.3848, 0.5492], ["O", 0.4322, 0.984, 0.7341], ["O", 0.2088, 0.3941, 0.297], ["O", 0.8048, 0.5308, 0.38], ["O", 0.4947, 0.5035, 0.4492], ["Si", 0.87, 0.0797, 0.6853], ["Si", 0.2946, 0.7646, 0.6062], ["O", 0.6895, 0.0688, 0.2726], ["O", 0.4357, 0.8711, 0.4965], ["Hf", 0.3982, 0.3252, 0.6921], ["O", 0.874, 0.8413, 0.3662], ["Si", 0.1543, 0.9257, 0.4639], ["O", 0.7778, 0.7802, 0.5629], ["O", 0.5289, 0.7628, 0.8311], ["Si", 0.8156, 0.5099, 0.3235], ["O", 0.7471, 0.461, 0.4678], ["O", 0.0916, 0.0163, 0.3315], ["O", 0.2257, 0.8591, 0.4347], ["O", 0.2557, 0.6714, 0.6516], ["O", 0.0816, 0.9277, 0.6015], ["O", 0.1449, 0.6415, 0.3395], ["Si", 0.3379, 0.5275, 0.2866], ["O", 0.1867, 0.8137, 0.2785], ["Si", 0.3041, 0.9547, 0.2896], ["O", 0.6567, 0.6512, 0.8979], ["O", 0.952, 0.4843, 0.5073], ["Si", 0.8524, 0.7525, 0.7485], ["Hf", 0.4028, 0.0108, 0.5056], ["O", 0.7257, 0.352, 0.5483], ["Si", 0.5528, 0.9537, 0.259], ["O", 0.8684, 0.2068, 0.6655], ["O", 0.847, 0.3536, 0.4136], ["Si", 0.6173, 0.5056, 0.8845], ["O", 0.0559, 0.9398, 0.8335], ["Si", 0.1482, 0.8743, 0.5674], ["O", 0.3654, 0.81, 0.3801], ["O", 0.7347, 0.9594, 0.7018], ["O", 0.893, 0.3369, 0.7449], ["O", 0.163, 0.7617, 0.5928], ["O", 0.1241, 0.4464, 0.5449], ["O", 0.0608, 0.7965, 0.3574], ["O", 0.6374, 0.2008, 0.746], ["O", 0.3414, 0.7918, 0.7903], ["O", 0.9904, 0.1142, 0.8211], ["O", 0.4679, 0.5201, 0.2824], ["O", 0.8264, 0.5978, 0.5436], ["Si", 0.0815, 0.717, 0.3166], ["O", 0.8152, 0.7922, 0.2725], ["Si", 0.7582, 0.3382, 0.7405], ["Si", 0.7179, 0.8421, 0.528], ["O", 0.9683, 0.1238, 0.7285], ["O", 0.7726, 0.9486, 0.3199], ["O", 0.8964, 0.2548, 0.5299], ["Si", 0.5516, 0.0397, 0.6115], ["Si", 0.9048, 0.3471, 0.6861], ["O", 0.8109, 0.1733, 0.3518], ["Si", 0.5793, 0.2604, 0.5403], ["O", 0.3138, 0.9753, 0.3465], ["O", 0.4273, 0.9003, 0.6152], ["O", 0.645, 0.687, 0.3379], ["O", 0.3971, 0.2624, 0.4237], ["Si", 0.0685, 0.1731, 0.7722], ["O", 0.3339, 0.7026, 0.5637], ["O", 0.8131, 0.6698, 0.7015], ["O", 0.2724, 0.0565, 0.2679], ["Si", 0.4911, 0.2072, 0.4294], ["O", 0.5174, 0.7729, 0.7405], ["O", 0.5108, 0.3952, 0.9113], ["O", 0.5856, 0.824, 0.5491], ["O", 0.3613, 0.409, 0.7434], ["O", 0.063, 0.9396, 0.4255], ["Si", 0.547, 0.6146, 0.4883], ["O", 0.5605, 0.1146, 0.6589], ["Si", 0.5143, 0.1238, 0.7122], ["O", 0.8421, 0.6749, 0.7972], ["O", 0.8459, 0.3922, 0.3228], ["O", 0.5816, 0.4752, 0.7], ["O", 0.4864, 0.444, 0.363], ["O", 0.0289, 0.4552, 0.6609], ["O", 0.7492, 0.4354, 0.7761], ["O", 0.4423, 0.9832, 0.2704], ["O", 0.6859, 0.5068, 0.3029], ["Si", 0.337, 0.9214, 0.3952], ["O", 0.0396, 0.9439, 0.2394], ["O", 0.5915, 0.5663, 0.5346], ["O", 0.3171, 0.5796, 0.2363], ["O", 0.6859, 0.055, 0.5983], ["O", 0.8225, 0.892, 0.8538], ["Si", 0.8111, 0.0922, 0.3067], ["Si", 0.7224, 0.6301, 0.5656], ["O", 0.2191, 0.8909, 0.8926], ["Si", 0.7731, 0.8167, 0.3251], ["O", 0.9512, 0.1783, 0.2842], ["O", 0.2975, 0.9681, 0.5594], ["Si", 0.1828, 0.5219, 0.6624], ["Si", 0.3512, 0.9283, 0.782], ["O", 0.432, 0.6434, 0.4944], ["O", 0.738, 0.7888, 0.7597], ["Si", 0.4459, 0.7614, 0.5253], ["O", 0.4352, 0.1935, 0.7105], ["Si", 0.0064, 0.3866, 0.5088], ["Si", 0.8917, 0.3234, 0.3635], ["O", 0.9896, 0.8743, 0.745], ["O", 0.6162, 0.2991, 0.3999], ["O", 0.5393, 0.2029, 0.4849], ["Si", 0.2739, 0.6622, 0.3647], ["O", 0.447, 0.0555, 0.4198], ["O", 0.4269, 0.3823, 0.6255], ["O", 0.0663, 0.3697, 0.4596], ["Hf", 0.6715, 0.7368, 0.8372], ["O", 0.748, 0.4999, 0.8685], ["Hf", 0.8618, 0.1199, 0.5754], ["O", 0.0403, 0.3645, 0.3692], ["O", 0.1587, 0.1849, 0.2613], ["Si", 0.9688, 0.9977, 0.854], ["O", 0.0833, 0.3381, 0.2192], ["O", 0.6731, 0.7554, 0.4787], ["Si", 0.0984, 0.2743, 0.2673], ["Si", 0.264, 0.4513, 0.7583], ["O", 0.5338, 0.1204, 0.5642], ["O", 0.2167, 0.5027, 0.715], ["O", 0.2237, 0.4479, 0.6258], ["Si", 0.7416, 0.5293, 0.8126], ["O", 0.2595, 0.3747, 0.408], ["Si", 0.1111, 0.9613, 0.7791], ["O", 0.9173, 0.0433, 0.6366], ["Si", 0.8206, 0.4788, 0.5179], ["Si", 0.3729, 0.315, 0.5761], ["O", 0.0156, 0.0457, 0.9077], ["Si", 0.5738, 0.5385, 0.3218], ["O", 0.5255, 0.8275, 0.2382], ["Si", 0.4266, 0.7247, 0.7883], ["O", 0.9387, 0.6233, 0.2965], ["Si", 0.4038, 0.3974, 0.4115], ["O", 0.3329, 0.5738, 0.7931], ["O", 0.0707, 0.2276, 0.5837], ["O", 0.4914, 0.3181, 0.5484], ["O", 0.2771, 0.0557, 0.4779], ["O", 0.2644, 0.1704, 0.5794], ["Si", 0.7544, 0.4123, 0.4162], ["Si", 0.1827, 0.3771, 0.5751], ["Hf", 0.1159, 0.1006, 0.6207], ["O", 0.2116, 0.9145, 0.7746], ["O", 0.4208, 0.0211, 0.8262], ["O", 0.1567, 0.1073, 0.7668], ["O", 0.1419, 0.3236, 0.7788], ["Si", 0.6519, 0.8115, 0.7171], ["O", 0.3535, 0.6243, 0.3292], ["O", 0.7865, 0.375, 0.6832], ["O", 0.2279, 0.5688, 0.4096], ["Si", 0.1363, 0.0485, 0.2757], ["H", 0.15, 0.4247, 0.2153], ["H", 0.9519, 0.8894, 0.249], ["H", 0.8022, 0.7089, 0.2671], ["H", 0.3835, 0.6665, 0.2301], ["H", 0.1568, 0.9044, 0.8765], ["H", 0.1964, 0.8057, 0.885], ["H", 0.9648, 0.9838, 0.9312], ["H", 0.3718, 0.998, 0.8553]]}, "structure_after_r2scan": {"lattice_angstrom": [[12.271, 0.0, 0.0], [-6.135, 10.627, 0.0], [0.0, 0.0, 28.181]], "sites_fractional": [["Mo", 0.1234, 0.6893, 0.0753], ["Te", 0.788, 0.3511, 0.0123], ["Te", 0.7921, 0.3548, 0.1416], ["Mo", 0.2961, 0.0204, 0.0756], ["Te", 0.9563, 0.6859, 0.0113], ["Te", 0.9581, 0.6875, 0.1403], ["Mo", 0.1247, 0.1894, 0.0749], ["Te", 0.7918, 0.8547, 0.0115], ["Te", 0.7908, 0.8498, 0.1401], ["Mo", 0.2924, 0.5177, 0.0742], ["Te", 0.9537, 0.1843, 0.0124], ["Te", 0.9565, 0.1837, 0.1395], ["Mo", 0.4535, 0.8487, 0.0771], ["Te", 0.1212, 0.5179, 0.0124], ["Te", 0.1246, 0.5209, 0.1372], ["Mo", 0.455, 0.35, 0.0751], ["Te", 0.1271, 0.0202, 0.0126], ["Te", 0.1265, 0.0219, 0.1374], ["Mo", 0.6254, 0.6882, 0.0749], ["Te", 0.2914, 0.3517, 0.0096], ["Te", 0.2912, 0.3532, 0.139], ["Mo", 0.79, 0.0166, 0.0773], ["Te", 0.4579, 0.6871, 0.0111], ["Te", 0.4568, 0.6816, 0.1384], ["Mo", 0.6232, 0.1893, 0.078], ["Te", 0.2923, 0.8522, 0.0118], ["Te", 0.288, 0.8517, 0.1404], ["Mo", 0.7934, 0.5194, 0.0763], ["Te", 0.4601, 0.1868, 0.0111], ["Te", 0.4554, 0.1876, 0.1409], ["Mo", 0.9562, 0.8513, 0.0756], ["Te", 0.6252, 0.5184, 0.0125], ["Te", 0.6236, 0.5194, 0.1387], ["Mo", 0.9526, 0.3492, 0.0763], ["Te", 0.6225, 0.0197, 0.0151], ["Te", 0.6198, 0.0165, 0.1416], ["O", 0.1016, 0.8392, 0.5038], ["O", 0.7109, 0.5799, 0.6185], ["Si", 0.6815, 0.5989, 0.6727], ["Si", 0.1651, 0.416, 0.4129], ["O", 0.2218, 0.1742, 0.6662], ["O", 0.8309, 0.9911, 0.5294], ["Si", 0.0492, 0.9049, 0.3624], ["O", 0.646, 0.7133, 0.6737], ["O", 0.605, 0.5242, 0.8158], ["O", 0.3117, 0.3864, 0.5505], ["O", 0.4313, 0.9796, 0.7325], ["O", 0.2341, 0.3713, 0.2983], ["O", 0.8305, 0.5368, 0.3782], ["O", 0.5137, 0.5045, 0.4487], ["Si", 0.8778, 0.0759, 0.6829], ["Si", 0.2997, 0.7596, 0.6024], ["O", 0.7175, 0.0664, 0.2653], ["O", 0.4489, 0.8693, 0.495], ["Hf", 0.4025, 0.3177, 0.6868], ["O", 0.9003, 0.8369, 0.3539], ["Si", 0.1698, 0.9223, 0.4562], ["O", 0.7897, 0.7804, 0.5638], ["O", 0.5318, 0.7512, 0.8277], ["Si", 0.8408, 0.5157, 0.3212], ["O", 0.7613, 0.4621, 0.465], ["O", 0.1245, 0.0298, 0.3294], ["O", 0.2469, 0.8618, 0.4273], ["O", 0.2549, 0.6662, 0.6481], ["O", 0.0848, 0.9169, 0.5932], ["O", 0.17, 0.6425, 0.3362], ["Si", 0.3542, 0.5128, 0.289], ["O", 0.2181, 0.8081, 0.2717], ["Si", 0.3352, 0.9521, 0.2798], ["O", 0.6519, 0.6312, 0.8952], ["O", 0.9604, 0.482, 0.507], ["Si", 0.8543, 0.7459, 0.7493], ["Hf", 0.4139, 0.0086, 0.5004], ["O", 0.7277, 0.3541, 0.5463], ["Si", 0.5826, 0.9564, 0.2434], ["O", 0.873, 0.2005, 0.6602], ["O", 0.8649, 0.3548, 0.4122], ["Si", 0.6074, 0.4843, 0.8814], ["O", 0.0604, 0.943, 0.8351], ["Si", 0.1554, 0.8667, 0.5597], ["O", 0.3879, 0.8049, 0.3793], ["O", 0.7432, 0.9572, 0.7002], ["O", 0.8989, 0.3356, 0.7383], ["O", 0.1695, 0.7545, 0.5856], ["O", 0.1296, 0.446, 0.5476], ["O", 0.0979, 0.8083, 0.3495], ["O", 0.6455, 0.192, 0.7426], ["O", 0.3478, 0.7885, 0.7882], ["O", 0.9849, 0.1053, 0.8179], ["O", 0.4885, 0.5151, 0.281], ["O", 0.8395, 0.5997, 0.542], ["Si", 0.1107, 0.7194, 0.3104], ["O", 0.8177, 0.8078, 0.2649], ["Si", 0.7615, 0.3319, 0.7358], ["Si", 0.7302, 0.8424, 0.5288], ["O", 0.9784, 0.1279, 0.725], ["O", 0.7821, 0.9487, 0.3254], ["O", 0.9041, 0.2541, 0.5295], ["Si", 0.551, 0.0395, 0.6092], ["Si", 0.905, 0.3418, 0.6796], ["O", 0.8241, 0.1761, 0.3485], ["Si", 0.5833, 0.259, 0.5353], ["O", 0.3536, 0.9731, 0.3372], ["O", 0.4291, 0.8977, 0.6122], ["O", 0.6647, 0.6858, 0.3357], ["O", 0.4168, 0.2642, 0.4218], ["Si", 0.0711, 0.1686, 0.7713], ["O", 0.3458, 0.698, 0.5621], ["O", 0.8173, 0.6636, 0.702], ["O", 0.2928, 0.051, 0.2625], ["Si", 0.5107, 0.2079, 0.4248], ["O", 0.5232, 0.7721, 0.7371], ["O", 0.4969, 0.3721, 0.9055], ["O", 0.5964, 0.8219, 0.5492], ["O", 0.345, 0.4109, 0.7251], ["O", 0.0769, 0.9347, 0.4188], ["Si", 0.5631, 0.6154, 0.4874], ["O", 0.5528, 0.1113, 0.6567], ["Si", 0.5158, 0.1198, 0.7117], ["O", 0.8363, 0.6649, 0.7977], ["O", 0.8699, 0.3974, 0.3216], ["O", 0.5821, 0.4719, 0.6969], ["O", 0.5065, 0.4471, 0.3626], ["O", 0.0242, 0.4484, 0.6512], ["O", 0.7514, 0.4305, 0.7702], ["O", 0.469, 0.9859, 0.2561], ["O", 0.7062, 0.5041, 0.3026], ["Si", 0.3612, 0.9206, 0.3884], ["O", 0.0571, 0.9111, 0.2463], ["O", 0.6049, 0.566, 0.5343], ["O", 0.3238, 0.5696, 0.2422], ["O", 0.6866, 0.0565, 0.5965], ["O", 0.8221, 0.8803, 0.8519], ["Si", 0.8251, 0.0888, 0.3051], ["Si", 0.7357, 0.6304, 0.5654], ["O", 0.2598, 0.9586, 0.8959], ["Si", 0.7855, 0.8188, 0.3205], ["O", 0.9713, 0.1662, 0.2874], ["O", 0.3048, 0.9633, 0.5533], ["Si", 0.1773, 0.5172, 0.6601], ["Si", 0.3564, 0.9251, 0.7821], ["O", 0.4473, 0.6433, 0.4927], ["O", 0.741, 0.7838, 0.7583], ["Si", 0.4583, 0.7596, 0.5239], ["O", 0.445, 0.198, 0.715], ["Si", 0.0168, 0.3861, 0.5092], ["Si", 0.9097, 0.3239, 0.3617], ["O", 0.9925, 0.866, 0.7474], ["O", 0.6362, 0.3028, 0.3961], ["O", 0.5575, 0.1994, 0.4803], ["Si", 0.2929, 0.6572, 0.3644], ["O", 0.4653, 0.0564, 0.4148], ["O", 0.44, 0.3543, 0.6191], ["O", 0.0822, 0.3704, 0.4613], ["Hf", 0.6726, 0.7226, 0.8363], ["O", 0.7373, 0.4779, 0.8642], ["Hf", 0.8657, 0.1215, 0.5764], ["O", 0.0574, 0.3615, 0.3699], ["O", 0.1621, 0.1656, 0.2514], ["Si", 0.9654, 0.9934, 0.8539], ["O", 0.0929, 0.3418, 0.2265], ["O", 0.6889, 0.7572, 0.4793], ["Si", 0.1144, 0.262, 0.2674], ["Si", 0.2558, 0.448, 0.7523], ["O", 0.5353, 0.1211, 0.5616], ["O", 0.187, 0.496, 0.7155], ["O", 0.2291, 0.4422, 0.6285], ["Si", 0.735, 0.515, 0.8094], ["O", 0.2782, 0.3782, 0.4094], ["Si", 0.1145, 0.9581, 0.781], ["O", 0.9225, 0.0362, 0.6344], ["Si", 0.8295, 0.4789, 0.516], ["Si", 0.374, 0.3028, 0.5692], ["O", 0.0065, 0.0468, 0.9071], ["Si", 0.5955, 0.5373, 0.3204], ["O", 0.5487, 0.8171, 0.243], ["Si", 0.4319, 0.7206, 0.785], ["O", 0.9647, 0.6256, 0.2939], ["Si", 0.4224, 0.3994, 0.4106], ["O", 0.337, 0.5693, 0.7862], ["O", 0.0758, 0.226, 0.5839], ["O", 0.4861, 0.3083, 0.536], ["O", 0.29, 0.0527, 0.4721], ["O", 0.2586, 0.1612, 0.569], ["Si", 0.7743, 0.4159, 0.4132], ["Si", 0.1883, 0.3748, 0.5768], ["Hf", 0.1181, 0.0883, 0.6141], ["O", 0.2167, 0.913, 0.7774], ["O", 0.4335, 0.0182, 0.8249], ["O", 0.1584, 0.1022, 0.7653], ["O", 0.1486, 0.3193, 0.7782], ["Si", 0.6585, 0.8088, 0.7154], ["O", 0.3675, 0.603, 0.3341], ["O", 0.7829, 0.3639, 0.6776], ["O", 0.2378, 0.5688, 0.411], ["Si", 0.1566, 0.0403, 0.2719], ["H", 0.161, 0.4281, 0.2232], ["H", 0.966, 0.8759, 0.2488], ["H", 0.7543, 0.7479, 0.2437], ["H", 0.3901, 0.657, 0.236], ["H", 0.1902, 0.961, 0.8806], ["H", 0.2255, 0.8727, 0.9062], ["H", 0.9536, 0.9957, 0.9326], ["H", 0.3869, 0.0095, 0.8541]]}, "definitions": "The barrier for holes is the channel's valence edge less the insulator's, and that for electrons is the insulator's conduction edge less the channel's. By our own rule, the glass's valence edge passes over one filled level for every 20 anions, which in oxides usually puts it 0.2 to 0.7 eV under the highest, and with nitrogen can put it further. Its conduction edge passes over up to as many empty levels that are spread over fewer than ten atoms.", "run_times": ["r²SCAN and HSE06 on the channel in our DFT code, 2 runs (3 to 12 atoms): 17 to 235 s each on 16 vCPUs (AMD EPYC, Intel Xeon).", "melt, quench and vibrations of the glass with PET-MAD, 6 runs (114 atoms): 2,569 to 2,647 s each on 4 vCPUs (AMD EPYC).", "r²SCAN relaxation of the glass in our DFT code, 6 runs (114 atoms): 123 to 323 s each on 16 vCPUs (AMD EPYC, Intel Xeon).", "levels of the glass in our DFT code, once with HSE06 and twice with dielectric-dependent PBE0, 6 runs (114 atoms): 223 to 369 s each on 16 vCPUs (AMD EPYC, Intel Xeon).", "melt and quench of the film with PET-MAD, 16 runs (168 atoms): 1,228 to 3,355 s each on 4 vCPUs (AMD EPYC, Intel Xeon).", "relaxation of the sheet on the film with PET-MAD and D3, 16 runs (204 atoms): 530 to 1,029 s each on 4 vCPUs (AMD EPYC, Intel Xeon).", "r²SCAN+rVV10 relaxation of the stack in our DFT code, 16 runs (204 atoms): 97 to 325 s each on 16 vCPUs (AMD EPYC, Intel Xeon)."]}